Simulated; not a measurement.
{"property": "capture of carriers at a defect's level", "host": "4H-SiC", "formula": "SiC", "space_group": "P6_3mc", "defect": "O on a site of C next to a vacancy of Si", "symbol": "O_C–v_Si", "level": "(+1/0)", "lies_on": "the hexagonal site of C and the quasi-cubic site of Si", "series": ["Capture at the levels of O_C–v_Si in 4H-SiC", "Capture at the (+1/0) level of O_C in 4H-SiC, alone and with a neighbouring defect", "Capture at the (+1/0) level of v_Si in 4H-SiC, alone and with a neighbouring defect"], "method": "Every value is calculated by DFT, and not measured, in our plane-wave PAW DFT code. Each is under its method's name: the screened hybrid HSE06; DD-r²SCAN, which is r²SCAN with a share of 1/ε∞ = 0.151 of unscreened exact exchange; the middle-range hybrid HISS; or plain r²SCAN, whose gap is too narrow. The cell has 160 sites, on r²SCAN's lattice, with a shifted 2×2×2 k-mesh and smooth cutoffs centred on 510 eV (HSE06 and HISS) and 540 eV (DD-r²SCAN and r²SCAN). Each charge's start came from a search of many sites, shapes and spins in r²SCAN and HSE06, on an earlier build. HSE06 relaxed those starts. To find two states that a downhill path joins, one charge's structure is then given the other charge and relaxed. Each method relaxed both states at those spins, and followed each along the line through the minima, with closed shells kept unpolarised. Lower electronic states were searched for at both minima's structures, and not at the other points. The points take a looser SCF tolerance than the default, which moved a test's energy by under 0.2 meV. Where the carrier leaves its orbital on the defect, the difference of the two curves is extended as a straight line. Levels have Kumagai and Oba's correction (Phys. Rev. B 89, 195205), and count from that method's own band edges. The ions beyond the cell are added, as a second vibration that a point charge displaces, to the relaxation energies, Huang–Rhys factors, light, barriers and cross-sections. Cross-sections follow Alkauskas, Yan and Van de Walle (Phys. Rev. B 90, 075202), on each method's anharmonic curves. All take HSE06's electron–phonon coupling with the bands within 26 meV of the edge, uncorrected for the cell's charge, and a point charge's Sommerfeld factor at HSE06's harmonic mean mass. That analysis is by our own code. There is no spin–orbit coupling, dispersion term, vibrational entropy or narrowing of the gap by vibrations.", "lab_check": {"result": "This kind missed most of the marks that were set before it was compared with measurements. Only its levels passed. The figures are HSE06's, mostly for Si, Ge and GaN, and no gate oxide or silicon nitride was checked.", "levels": "Passed in HSE06 and DD-r²SCAN, and missed in the other two. 55 of 57 were found, and missed by 0.13 eV on average (10% of the gap), and by up to 0.67. DD-r²SCAN's missed by 0.13, HISS's by 0.18 and r²SCAN's by 0.28. Differences within a host missed by 0.14 eV, which is 90% of their mean size, though those over 0.2 eV had the right sign in 93% of pairs. The only three in oxides (Ga₂O₃ and ZnO) were all about 0.4 eV too shallow (34 to 71% of their depth). HSE06's gaps of GaN and AlN are 8% too narrow, and the other hybrids' 5 to 16% too wide. Oxides' gaps may be further off.", "relaxation_energies": "Missed. 20 were too large by 0.17 eV on average (53% of the measured mean), as an offset and not a factor, and the other hybrids' were larger still. In GaN about 0.07 eV of that comes from how the measured ones are defined. Changes within a host were good to 28%, and those over 0.1 eV had the right sign in 96% of pairs. Ten phonon energies were 37% too low, largely as they leave out the ions beyond the cell.", "light": "Missed. All 16 energies were too low, by 0.45 eV on average (17%; DD-r²SCAN's missed by 12% and HISS's by 11%) and by up to 1.3 in ZnO, though changes over 0.2 eV within a host all had the right sign. Ten widths in GaN were within 11% on average, but their order was unreliable.", "cross_sections": "Missed badly. 30 of 44 got a value. The 16 that release under three times their relaxation energy were off by a median factor of 10, and by up to 10⁵. The other 14 were off by a median factor of about 6,000, and by up to 10¹⁰ or more, nearly all too low, as were all 7 at attractive centres.", "barriers": "Missed. The cross-sections' own had a value for only 11, which missed by 0.02 eV on average, or as much as their size. Of the 16 classical barriers on the curves, 8 were under 0.1 eV, and the rest were 0.12 to 2.3 eV. So a high barrier or a small cross-section here doesn't show that the real capture is slow."}, "known_error": "A random sample, of 69 levels of 25 defects, was repeated in HSE06 in a cell about twice as large, at one k-point. In gaps over 2 eV the levels moved by 0.3% of the gap on average, the relaxation energies by 1.5% of their mean and the barriers by 5% of theirs. In narrower gaps those were 1.3%, 7% and 27%, the last mostly in a few cases. Cross-sections typically moved under twofold, but at worst by over 10⁵ (in Ge). By the later, fuller set of those repeats, about one in nine distances between the minima, and one in seven Huang–Rhys factors, moved by 10% or more. Searching 26 crossings in all coordinates changed their barriers by about 20% of their mean, and lowered 5 by over 0.1 eV. In a small cell, VASP's HSE06 repeated 172 sums of the two relaxation energies to 0.3% of their mean in the wider gaps, and to 0.5% in the narrower. In one more it ended in another electronic state, and was 55% higher. A barrier that rests on an extended curve is rough. Searching 61 defects again, with three times the random moves, found a lower state at 7 of their 183 stable charges (4%).", "definitions": "Q is the mass-weighted distance along the straight line from the higher charge's minimum (x = 0) to the lower's (x = 1). A charge's relaxation energy is its energy at the other's structure above its own minimum. Its phonon energy is from the cell's curvature along Q about that minimum, and its Huang–Rhys factor counts the phonons in its relaxation. A barrier on the curves is the least classical energy at which the two states meet, with the carrier at its band's edge. Tunnelling or a crossing off the line can make a real activation energy far lower, and a repulsive centre's field adds to it. Marcus's is (released − λ)²/4λ, for the mean relaxation energy λ, where the two are within twofold. A capture is inverted if it releases more than the final charge's relaxation energy. Light's energies are vertical ones, between the level and that band's edge. They're given where they lie in the gap and both charges keep the carrier on the defect, and don't show that it glows. A width is at half height, for a Gaussian. It takes one vibration along the line for all those in the cell, and so is narrower than they would give wherever soft and stiff ones both take part. A cross-section is for direct capture by many phonons alone, into one final structure, and is the coefficient over √(3kT/m), with the density-of-states mass. It leaves out capture through excited or hydrogen-like states, other vibrations, Auger capture and light, so a real one can be far larger. The carrier is taken to be in its band, though many oxides trap holes by themselves. A host's atom between the sites, with an empty site beside it, has sometimes just swung aside by about 1 Å, with its bonds whole. A small v is a vacancy.", "notes_with_values_in_HSE06_unless_they_name_another_method": ["Some of these results are doubtful; see the notes after them."], "band_gap_eV": {"HSE06": 3.14, "DD-r²SCAN": 3.5, "HISS": 3.68, "r²SCAN": 2.61}, "level_above_valence_band_eV": {"HSE06": 1.03, "DD-r²SCAN": 1.24, "HISS": 1.52, "r²SCAN": 0.62}, "distance_between_the_minima_u½Å": {"HSE06": 0.7, "DD-r²SCAN": 0.71, "HISS": 0.82, "r²SCAN": 0.63}, "longest_move_of_an_atom_Å": {"HSE06": 0.07, "DD-r²SCAN": 0.08, "HISS": 0.11, "r²SCAN": 0.06}, "part_of_each_relaxation_energy_from_ions_beyond_the_cell_eV": 0.09, "states": [{"charge": 1, "net_spin_μB": 1, "structure_in_HSE06": "One O lies 0.31 Å from a 4-fold site of C, with 3 Si at 1.83 to 1.84 Å. A 4-fold site of Si is empty, 2.20 Å from the O.", "relaxation_energy_eV": {"HSE06": 0.27, "DD-r²SCAN": 0.29, "HISS": 0.38, "r²SCAN": 0.24}, "phonon_energy_meV": {"HSE06": 56, "DD-r²SCAN": 58, "HISS": 61, "r²SCAN": 57}, "Huang_Rhys_factor": {"HSE06": 3.9, "DD-r²SCAN": 4.2, "HISS": 5.5, "r²SCAN": 3.4}}, {"charge": 0, "net_spin_μB": 2, "structure_in_HSE06": "One O lies 0.33 Å from a 4-fold site of C, with 3 Si at 1.83 Å. A 4-fold site of Si is empty, 2.22 Å from the O.", "relaxation_energy_eV": {"HSE06": 0.26, "DD-r²SCAN": 0.27, "HISS": 0.31, "r²SCAN": 0.24}, "phonon_energy_meV": {"HSE06": 55, "DD-r²SCAN": 56, "HISS": 56, "r²SCAN": 57}, "Huang_Rhys_factor": {"HSE06": 3.9, "DD-r²SCAN": 4.0, "HISS": 4.7, "r²SCAN": 3.5}}], "electron_capture": {"reaction": "O_C–v_Si(+1) + e⁻ → O_C–v_Si(0)", "centre": "attractive", "energy_released_eV": {"HSE06": 2.11, "DD-r²SCAN": 2.26, "HISS": 2.16, "r²SCAN": 1.98}, "barrier_on_the_curves_eV": {"HSE06": "over 2.5", "DD-r²SCAN": "over 2.5", "HISS": "over 2.5", "r²SCAN": "over 2.5"}, "Marcus's_barrier_eV": {"HSE06": "over 2.5", "DD-r²SCAN": "over 2.5", "HISS": 2.4, "r²SCAN": "over 2.5"}, "emitted_light_eV": {"HSE06": 1.84, "DD-r²SCAN": 1.99, "HISS": 1.86, "r²SCAN": 1.74}, "its_width_at_0_K_eV": {"HSE06": 0.33, "DD-r²SCAN": 0.34, "HISS": 0.33, "r²SCAN": 0.33}, "absorbed_light_that_frees_the_carrier_eV": {"HSE06": 2.37, "DD-r²SCAN": 2.55, "HISS": 2.54, "r²SCAN": 2.23}, "doubts_on_the_cross_section": "In HSE06 the capture releases over three times its relaxation energy, where one vibration gives far too little, and other routes usually take over. An attractive centre often captures much faster through its hydrogen-like states.", "direct_multiphonon_cross_section_at_300_K_cm²": {"HSE06": "under 1e-24", "DD-r²SCAN": "under 1e-24", "HISS": "under 1e-24", "r²SCAN": "under 1e-24"}, "in_HSE06": {"coupling_eV_per_u½Å": 0.0083, "coupling_taken_at": "O_C–v_Si(0)", "Sommerfeld_factor_at_300_K": 9.5}}, "hole_capture": {"reaction": "O_C–v_Si(0) + h⁺ → O_C–v_Si(+1)", "centre": "neutral", "energy_released_eV": {"HSE06": 1.03, "DD-r²SCAN": 1.24, "HISS": 1.52, "r²SCAN": 0.62}, "Marcus's_barrier_eV": {"HSE06": 0.56, "DD-r²SCAN": 0.81, "HISS": 1.0, "r²SCAN": 0.15}, "emitted_light_eV": {"HSE06": 0.77, "DD-r²SCAN": 0.95, "HISS": 1.14, "r²SCAN": 0.38}, "its_width_at_0_K_eV": {"HSE06": 0.34, "DD-r²SCAN": 0.35, "HISS": 0.4}, "absorbed_light_that_frees_the_carrier_eV": {"HSE06": 1.3, "DD-r²SCAN": 1.51, "HISS": 1.83, "r²SCAN": 0.87}, "doubts_on_the_cross_section": "In HSE06 the capture releases over three times its relaxation energy, where one vibration gives far too little, and other routes usually take over.", "direct_multiphonon_cross_section_at_300_K_cm²": {"HSE06": 1.2e-19, "DD-r²SCAN": 1.2e-20, "HISS": 3.3e-21, "r²SCAN": 1.2e-17}, "its_range_among_the_hybrids_in_decades": 1.6, "in_HSE06": {"coupling_eV_per_u½Å": 0.0067, "coupling_taken_at": "O_C–v_Si(+1)", "Sommerfeld_factor_at_300_K": 1.0, "coefficient_at_300_K_cm³_per_s": 1.1e-12, "cross_section_cm²": {"150 K": 1.1e-19, "450 K": 1.9e-19}, "its_activation_energy_near_300_K_eV": 0.02}}, "agreement_between_methods": {"the_level_lies": {"in the gap's lower half": "HSE06, DD-r²SCAN, HISS and r²SCAN"}, "the_lower_barrier_on_the_curves_is": {"the hole's": "HSE06, DD-r²SCAN, HISS and r²SCAN"}, "the_electron's_capture_is": {"inverted": "HSE06, DD-r²SCAN, HISS and r²SCAN"}, "the_hole's_capture_is": {"inverted": "HSE06, DD-r²SCAN, HISS and r²SCAN"}, "range_of_λ_among_the_hybrids_as_percent_of_its_mean": 27}, "atoms_in_HSE06": {"bonds_and_near_distances_that_change_most_Å_from_+1_to_0": ["C2–C1 3.385 → 3.290", "C3–C1 3.388 → 3.294", "C3–C2 3.435 → 3.341", "Si5–C1 1.851 → 1.826", "Si4–C1 1.851 → 1.826", "Si8–C1 1.849 → 1.826", "Si6–C2 1.853 → 1.836", "Si7–C3 1.853 → 1.836", "Si9–C4 1.944 → 1.927"], "shortest_distances_between_a_vacancy's_neighbours_Å": ["C–C 3.38 → 3.29 (3.08 in the perfect crystal)", "C–C 3.39 → 3.29 (3.08 in the perfect crystal)", "C–C 3.43 → 3.34 (3.08 in the perfect crystal)", "O–C 3.50 → 3.46 (3.08 in the perfect crystal)", "C–O 3.52 → 3.49 (3.08 in the perfect crystal)", "C–O 3.52 → 3.50 (3.08 in the perfect crystal)"], "columns": "atom | place at x = 0, in Å from the defect's middle | move to x = 1, in Å | moments at x = 0 and 1, in μB | Bader charges likewise", "nearest_atoms": ["O1 | -0.90 0.52 -0.37 | -0.01 0.01 -0.01 | 0.00 0.00 | -1.71 -1.71", "Si1 | -0.67 0.39 -2.18 | 0.00 0.00 0.00 | 0.01 0.00 | 2.92 2.93", "Si2 | -0.67 2.19 0.35 | 0.00 -0.01 0.00 | 0.00 0.00 | 2.93 2.93", "Si3 | -2.24 -0.51 0.35 | 0.01 0.00 0.00 | 0.00 0.00 | 2.93 2.93", "C1 | 0.92 -0.53 2.44 | 0.00 0.00 -0.07 | -0.53 0.36 | -2.24 -2.48", "C2 | 0.90 -2.50 -0.31 | 0.01 0.05 0.01 | 0.57 0.46 | -2.24 -2.38", "C3 | 2.62 0.47 -0.31 | -0.04 -0.03 0.01 | 0.57 0.46 | -2.24 -2.38", "C4 | 0.87 -0.50 -2.71 | 0.00 0.00 -0.02 | 0.04 0.02 | -2.82 -2.83", "Si4 | 0.91 1.27 2.88 | 0.00 -0.04 -0.01 | -0.04 0.03 | 2.87 2.86", "Si5 | -0.65 -1.42 2.88 | 0.04 0.02 -0.02 | -0.04 0.03 | 2.87 2.86", "Si6 | 0.89 -2.31 -2.15 | 0.00 0.01 0.03 | 0.06 0.05 | 2.87 2.86", "Si7 | 2.45 0.38 -2.15 | -0.01 -0.01 0.02 | 0.06 0.05 | 2.87 2.87", "Si8 | 2.47 -1.42 2.89 | -0.03 0.02 -0.02 | -0.04 0.03 | 2.87 2.87", "Si9 | 0.89 -0.51 -4.65 | 0.00 0.00 0.00 | 0.01 0.00 | 2.84 2.84"]}, "curves_in_HSE06": {"columns": "x | Q in u½Å | the cell's energy in eV above its own minimum, of O_C–v_Si(+1) | of O_C–v_Si(0). Brackets mark a point that the curve leaves out, as one charge's electrons are changing their state there or before it, and a dash one that wasn't obtained.", "points": ["-3.80 | -2.65 | 2.595 | 3.941", "-2.78 | -1.94 | 1.398 | 2.470", "-1.82 | -1.27 | 0.600 | 1.384", "-0.88 | -0.62 | 0.141 | 0.619", "0.00 | 0.00 | 0.000 | 0.175", "0.25 | 0.17 | 0.011 | 0.099", "0.50 | 0.35 | 0.045 | 0.044", "0.75 | 0.52 | 0.101 | 0.011", "1.00 | 0.70 | 0.178 | 0.000", "1.89 | 1.32 | 0.632 | 0.140", "2.84 | 1.98 | 1.410 | 0.600", "3.81 | 2.66 | 2.493 | 1.399", "4.84 | 3.37 | (3.830) | 2.597"]}, "host_crystal": {"primitive_cell_Å": ["3.0779 0.0000 0.0000", "-1.5390 2.6655 0.0000", "0.0000 0.0000 10.0772"], "supercell_matrix": [[0, 4, 0], [2, -1, -1], [-5, -2, 0]], "nearest_image_Å": 12.3, "means_over_directions_in_r²SCAN": {"optical_permittivity": 6.64, "static_permittivity": 10.0, "mean_longitudinal_optical_phonon_meV": 121}, "masses_of_one_band_and_valley_in_HSE06": {"electron": {"density_of_states": 0.35, "harmonic_mean": 0.34}, "hole": {"density_of_states": 1.6, "harmonic_mean": 0.68}}}, "notes_on_the_results": {"notes_with_values_in_HSE06_unless_they_name_another_method": ["O_C–v_Si(+1) has opposed moments, and may be a broken-symmetry stand-in for its true spin state."]}, "run_times": ["HSE06 relaxation and search for lower electronic states in our DFT code, 3 runs (159 atoms): 27 to 40 s each on one H200.", "HSE06 in our DFT code: both charges' relaxations, the points of both curves, and the searches for lower electronic states (159 atoms): 271 s on one H200.", "HSE06 relaxation of the perfect supercell, and band edges in the primitive cell, in our DFT code (160 atoms): 17 s on one H200.", "HSE06 electron–phonon couplings with the band edges in our DFT code (159 atoms): 180 s on one H200.", "DD-r²SCAN in our DFT code: both charges' relaxations, the points of both curves, and the searches for lower electronic states (159 atoms): 335 s on one H200.", "DD-r²SCAN relaxation of the perfect supercell, and band edges in the primitive cell, in our DFT code (160 atoms): 22 s on one H200.", "HISS in our DFT code: both charges' relaxations, the points of both curves, and the searches for lower electronic states (159 atoms): 367 s on one H200.", "HISS relaxation of the perfect supercell, and band edges in the primitive cell, in our DFT code (160 atoms): 24 s on one H200.", "r²SCAN in our DFT code: both charges' relaxations, the points of both curves, and the searches for lower electronic states (159 atoms): 1,525 s on 32 vCPUs (Intel Xeon).", "r²SCAN relaxation of the perfect supercell, and band edges in the primitive cell, in our DFT code (160 atoms): 27 s on 32 vCPUs (AMD EPYC)."]}